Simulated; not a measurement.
{"formula": "DyRhIn", "space_group": "P-62m", "property": "Raman spectrum", "method": {"name": "harmonic modes at Γ, from force constants by perturbation theory in r²SCAN", "program": "Our DFT code, with our own scripts for the modes and their symmetries", "known_error": "In our tests on 8 metals, half of 23 measured Raman lines were met within 2.1%, but three were 13 to 15% off."}, "notes": ["The lines' areas aren't calculated.", "The k-points can move a metal's low modes far: in our tests a denser mesh raised one by half in one metal, and made a large imaginary one real in another.", "Our tests of these vibrations against measurement had no crystal with a partly filled 4f shell in the core.", "The remaining notes are on the crystal's structure and ground state.", "A real form can lie above another if it is made at high pressure or temperature. DFT can also misrank two forms, as r²SCAN puts rutile above anatase, and hcp Co above bcc.", "Dy is calculated as trivalent, with its 4f electrons held in the core, so their moment and levels are left out. Its PAW file is pslibrary's, regenerated with an added f projector that was set by agreement with VASP."], "caution": "Some of these results are doubtful; see the notes after them.", "values": {"lines_allowed_by_symmetry": 10, "strongest_line_cm-1": null, "strongest_line_percent_of_area": null, "strongest_line_efficiency_1e-9_per_cm_per_sr": null, "total_efficiency_1e-9_per_cm_per_sr": null, "lines": [{"frequency_cm-1": 72, "symmetry": "E′", "kinetic_energy_and_motion": "Rh 41%, In 30%, Dy 30%"}, {"frequency_cm-1": 74, "symmetry": "E′", "kinetic_energy_and_motion": "Dy 68%, Rh 18%"}, {"frequency_cm-1": 84, "symmetry": "A1′", "kinetic_energy_and_motion": "Dy 83%, In 17%"}, {"frequency_cm-1": 91, "symmetry": "E″", "kinetic_energy_and_motion": "Dy 96%"}, {"frequency_cm-1": 115, "symmetry": "E′", "kinetic_energy_and_motion": "Rh 55%, Dy 42%"}, {"frequency_cm-1": 125, "symmetry": "E″", "kinetic_energy_and_motion": "In 96%"}, {"frequency_cm-1": 127, "symmetry": "E′", "kinetic_energy_and_motion": "Rh 94%"}, {"frequency_cm-1": 146, "symmetry": "E′", "kinetic_energy_and_motion": "In 64%, Rh 23%"}, {"frequency_cm-1": 163, "symmetry": "E′", "kinetic_energy_and_motion": "In 58%, Rh 41%"}, {"frequency_cm-1": 168, "symmetry": "A1′", "kinetic_energy_and_motion": "In 83%, Dy 17%"}], "optical_modes_by_where_symmetry_allows_them": {"Raman": "2A1′ + 2E″", "infrared": "3A2″", "Raman and infrared": "6E′", "neither Raman nor infrared": "A1″ + 2A2′"}}, "structure": {"cell": {"a": 7.469, "c": 3.9}, "sites": [["Dy", "3f", 0.4068, 0, 0], ["Rh", "1a", 0, 0, 0], ["Rh", "2d", "1/3", "2/3", 0.5], ["In", "3g", 0.7437, 0, 0.5]], "relaxed_in": "r²SCAN", "starting_structure": "a measured one from the Crystallography Open Database"}, "ground_state": {"method": "r²SCAN", "program": "our DFT code", "energy_above_hull_meV_per_atom": 6, "magnetic_order_without_4f_moments": "none"}, "notes_on_the_results": {"notes": ["In r²SCAN the crystal has no gap, so any laser would be in resonance.", "Its harmonic spectrum, by frozen waves, has a mode of 25i cm⁻¹ at L, so the crystal may distort at 0 K, and all of this is for the undistorted structure.", "The remaining notes are on the crystal's structure and ground state.", "The crystal lies 6 meV per atom above another structure of this formula, one built by analogy with a form of LuRhIn, in space group Pnma."]}, "run_times": {"this_property": ["Our DFT code, r²SCAN DFPT Γ-point phonons with their ground state (9 atoms, 637 k-points): 24 min on 16 vCPUs (Intel Xeon)."]}}